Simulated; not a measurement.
{"material": "amorphous BaTiO₃ on InP", "family": "amorphous insulators on silicon, germanium and other cubic channels", "design": {"channel": "InP", "host": "Ti", "guest": "Ba", "share": 0.5, "nitrogen": 0}, "what": "one cell of amorphous BaTiO₃", "formula": "Ba20Ti20O60", "method": "Quenched from the melt with the learned potential PET-MAD, which also gave the vibrations, and relaxed with its cell in r²SCAN (our DFT code). The gap with vibrations is from one snapshot, so its difference from the gap at rest is noisy. A gap is at Γ. It passes over one filled level for every 20 anions, and up to as many empty ones that are spread over fewer than ten atoms. The optical permittivity is from r²SCAN in VASP.", "check_against_measurements": {"summary": "This method failed its check, against internal photoemission from one group on 12 channels and photoemission from seven groups on silicon. Between channels, a change in the insulator's conduction edge over the channel's valence edge was 0.68 eV off (root mean square), where 0.5 was allowed and predicting no change gives 0.70. A change of insulator was 0.69 eV off for electrons, against 0.64, and 0.87 for holes, against 0.92. Without silica, both were about twice as far off as predicting no change. Against internal photoemission, the conduction edges of insulators other than silica lay 0.5 eV too low on silicon, on average, and 0.5 eV too high on germanium. Barriers for holes were 0.7 eV too high on average, and Al₂O₃'s and HfO₂'s on silicon 0.9 to 2.3 eV too high. Nine of the alloy channels weren't compared, SiGe among them. The channel's gap, which the barrier for electrons subtracts, is unchecked, as are the density, the permittivity and the bonds.", "properties": {}}, "caveats": ["By our own rule, a cell is partly crystallised if its cations' strongest Bragg peak is over half a perfect crystal's. Glassy ones have 0.15 to 0.4 of it, and some lie between.", "The hybrid's gaps of these glasses can miss those of real films by about 2 eV either way. Silica's is 9.9 eV against a measured 8.9 (Afanas'ev and Stesmans, 2000)."], "quench_ps": 13.8, "partly_crystallised": false, "density_g_cm3": 4.444, "optical_permittivity_zz": 3.612, "gap_ev": {"r2scan": 3.188, "hse06": 4.334, "dielectric_dependent_pbe0": 5.338, "dielectric_dependent_pbe0_with_vibrations": 4.922}, "cations": {"Ba": {"anions_around": 6.5, "median_bond_angstrom": 2.752}, "Ti": {"anions_around": 4.9, "median_bond_angstrom": 1.885}}, "largest_force_left_ev_angstrom": 0.323, "structure_from_learned_potential": {"lattice_angstrom": [[12.267, 0.0, 0.0], [0.0, 12.267, 0.0], [0.0, 0.0, 12.267]], "sites_fractional": [["Ti", 0.0228, 0.6487, 0.0894], ["Ti", 0.1984, 0.6865, 0.8565], ["O", 0.1984, 0.9415, 0.5399], ["Ba", 0.0754, 0.771, 0.6255], ["Ba", 0.7977, 0.0885, 0.6563], ["O", 0.9218, 0.4123, 0.3329], ["Ti", 0.2208, 0.2173, 0.8898], ["Ba", 0.992, 0.4853, 0.7977], ["O", 0.4557, 0.5847, 0.0748], ["O", 0.3231, 0.6221, 0.8797], ["Ti", 0.1606, 0.8672, 0.1686], ["O", 0.2339, 0.2119, 0.0587], ["Ti", 0.7714, 0.0098, 0.369], ["Ba", 0.5642, 0.4199, 0.6052], ["O", 0.3516, 0.8189, 0.4033], ["O", 0.0683, 0.1915, 0.222], ["O", 0.8665, 0.8928, 0.3303], ["Ti", 0.8943, 0.5138, 0.2354], ["O", 0.5572, 0.8965, 0.1395], ["O", 0.0428, 0.5429, 0.1923], ["Ba", 0.3756, 0.0096, 0.0067], ["Ba", 0.5287, 0.6076, 0.8548], ["Ti", 0.379, 0.6188, 0.5121], ["O", 0.9289, 0.2589, 0.7724], ["O", 0.6731, 0.7672, 0.3844], ["O", 0.1488, 0.6153, 0.7397], ["O", 0.9659, 0.1925, 0.0241], ["O", 0.7026, 0.5506, 0.4867], ["Ba", 0.5412, 0.2739, 0.9424], ["O", 0.2815, 0.8489, 0.096], ["Ti", 0.7309, 0.9752, 0.921], ["O", 0.7802, 0.6144, 0.8901], ["Ba", 0.5825, 0.8296, 0.5846], ["O", 0.9961, 0.1399, 0.5868], ["Ba", 0.4321, 0.7462, 0.2119], ["Ba", 0.0711, 0.0714, 0.3952], ["Ti", 0.7895, 0.7587, 0.8188], ["Ti", 0.2035, 0.7659, 0.3766], ["O", 0.6693, 0.2452, 0.5706], ["Ba", 0.7568, 0.7919, 0.153], ["O", 0.1369, 0.0941, 0.9103], ["O", 0.795, 0.8332, 0.9533], ["Ti", 0.7906, 0.5059, 0.9966], ["Ti", 0.8687, 0.225, 0.9164], ["Ba", 0.8382, 0.2313, 0.1902], ["Ti", 0.5601, 0.4986, 0.1234], ["O", 0.2608, 0.4113, 0.2573], ["O", 0.7435, 0.2332, 0.9816], ["O", 0.1898, 0.2076, 0.7278], ["O", 0.8358, 0.0718, 0.8658], ["O", 0.1851, 0.8318, 0.8202], ["O", 0.1777, 0.9083, 0.3119], ["O", 0.7965, 0.4417, 0.1513], ["O", 0.4929, 0.6287, 0.4074], ["O", 0.628, 0.5973, 0.2254], ["O", 0.23, 0.6585, 0.4857], ["O", 0.8697, 0.4, 0.9395], ["Ti", 0.3244, 0.958, 0.4633], ["Ba", 0.8568, 0.3383, 0.5141], ["O", 0.3329, 0.0847, 0.3903], ["O", 0.4907, 0.4227, 0.7877], ["Ti", 0.7875, 0.6239, 0.5899], ["O", 0.0447, 0.7563, 0.407], ["O", 0.7115, 0.8936, 0.7781], ["O", 0.6696, 0.0623, 0.273], ["O", 0.8696, 0.5183, 0.6332], ["Ti", 0.9002, 0.76, 0.392], ["Ti", 0.6135, 0.0283, 0.1242], ["O", 0.8794, 0.6172, 0.0792], ["O", 0.7595, 0.0018, 0.0755], ["O", 0.5027, 0.126, 0.1195], ["O", 0.1028, 0.6257, 0.9677], ["O", 0.1127, 0.9989, 0.1125], ["O", 0.2105, 0.7058, 0.2487], ["O", 0.031, 0.7929, 0.1194], ["O", 0.359, 0.1703, 0.8678], ["O", 0.8573, 0.124, 0.3864], ["O", 0.9237, 0.7721, 0.7761], ["Ba", 0.5443, 0.1295, 0.4563], ["Ba", 0.1449, 0.4722, 0.3906], ["O", 0.6411, 0.478, 0.996], ["O", 0.5941, 0.0215, 0.948], ["O", 0.8531, 0.6439, 0.3098], ["O", 0.6977, 0.9921, 0.4944], ["Ba", 0.2872, 0.4435, 0.7291], ["O", 0.4397, 0.6669, 0.6329], ["Ba", 0.35, 0.2391, 0.2363], ["Ba", 0.2706, 0.0126, 0.7252], ["Ti", 0.1005, 0.1486, 0.0889], ["Ba", 0.2619, 0.4762, 0.0693], ["O", 0.7027, 0.6801, 0.6966], ["O", 0.866, 0.7429, 0.5355], ["O", 0.3659, 0.4753, 0.5301], ["O", 0.0621, 0.3639, 0.6079], ["Ba", 0.0096, 0.9258, 0.9285], ["O", 0.1852, 0.3622, 0.8943], ["O", 0.4972, 0.3724, 0.1451], ["Ti", 0.6369, 0.6311, 0.3713], ["Ti", 0.0514, 0.238, 0.6791], ["O", 0.4282, 0.9804, 0.568]]}, "structure_after_r2scan": {"lattice_angstrom": [[12.44, -0.143, -0.331], [-0.143, 10.932, -0.012], [-0.331, -0.012, 12.826]], "sites_fractional": [["Ti", 0.0121, 0.6513, 0.0697], ["Ti", 0.2028, 0.7099, 0.8602], ["O", 0.2107, 0.9687, 0.5173], ["Ba", 0.0665, 0.8028, 0.6318], ["Ba", 0.7854, 0.0982, 0.6722], ["O", 0.941, 0.3906, 0.3151], ["Ti", 0.2006, 0.2442, 0.8929], ["Ba", 0.9931, 0.5002, 0.8004], ["O", 0.4678, 0.4997, 0.1007], ["O", 0.3332, 0.6717, 0.9094], ["Ti", 0.1618, 0.8632, 0.1757], ["O", 0.2086, 0.2597, 0.0489], ["Ti", 0.7445, 0.989, 0.3784], ["Ba", 0.5803, 0.4607, 0.6314], ["O", 0.3533, 0.8149, 0.415], ["O", 0.1089, 0.1988, 0.2349], ["O", 0.8797, 0.9218, 0.3215], ["Ti", 0.9093, 0.501, 0.2224], ["O", 0.5277, 0.8432, 0.1178], ["O", 0.0464, 0.5304, 0.164], ["Ba", 0.3535, 0.9418, 0.9863], ["Ba", 0.5303, 0.6115, 0.9099], ["Ti", 0.3776, 0.6486, 0.5115], ["O", 0.9193, 0.2601, 0.7756], ["O", 0.7185, 0.7935, 0.3671], ["O", 0.1621, 0.6342, 0.7414], ["O", 0.951, 0.1613, 0.0582], ["O", 0.7325, 0.5593, 0.4795], ["Ba", 0.5375, 0.2489, 0.9226], ["O", 0.2678, 0.7963, 0.1135], ["Ti", 0.7041, 0.9641, 0.9011], ["O", 0.7781, 0.555, 0.8701], ["Ba", 0.5736, 0.8513, 0.6178], ["O", 0.0162, 0.0155, 0.7133], ["Ba", 0.4092, 0.6786, 0.2364], ["Ba", 0.049, 0.0767, 0.3988], ["Ti", 0.7802, 0.7276, 0.8133], ["Ti", 0.1932, 0.7856, 0.394], ["O", 0.6783, 0.2749, 0.5809], ["Ba", 0.7567, 0.7785, 0.1438], ["O", 0.0658, 0.1669, 0.8969], ["O", 0.7308, 0.7938, 0.941], ["Ti", 0.7928, 0.4557, 0.9853], ["Ti", 0.9016, 0.2309, 0.925], ["Ba", 0.7924, 0.2005, 0.1816], ["Ti", 0.5986, 0.4582, 0.1521], ["O", 0.3039, 0.4633, 0.2479], ["O", 0.7618, 0.2865, 0.9514], ["O", 0.1771, 0.2281, 0.7277], ["O", 0.8229, 0.0676, 0.8843], ["O", 0.1986, 0.8719, 0.834], ["O", 0.1916, 0.9332, 0.3053], ["O", 0.7926, 0.4319, 0.15], ["O", 0.5251, 0.6693, 0.442], ["O", 0.6259, 0.593, 0.2485], ["O", 0.2224, 0.6609, 0.4941], ["O", 0.9368, 0.3931, 0.9669], ["Ti", 0.3385, 0.9842, 0.4521], ["Ba", 0.8528, 0.346, 0.4924], ["O", 0.3656, 0.1138, 0.3718], ["O", 0.4861, 0.4277, 0.7978], ["Ti", 0.8133, 0.6414, 0.5854], ["O", 0.0434, 0.8016, 0.4241], ["O", 0.7273, 0.8837, 0.7644], ["O", 0.641, 0.0246, 0.2733], ["O", 0.9181, 0.5428, 0.6102], ["Ti", 0.9022, 0.7782, 0.3864], ["Ti", 0.5781, 0.9948, 0.137], ["O", 0.8725, 0.6166, 0.0571], ["O", 0.6962, 0.0047, 0.0563], ["O", 0.4781, 0.0974, 0.0905], ["O", 0.0954, 0.6559, 0.9539], ["O", 0.1511, 0.0048, 0.0892], ["O", 0.1799, 0.7004, 0.279], ["O", 0.0208, 0.8029, 0.1255], ["O", 0.3252, 0.1596, 0.8829], ["O", 0.8124, 0.1362, 0.3828], ["O", 0.9168, 0.7422, 0.7882], ["Ba", 0.5627, 0.177, 0.4358], ["Ba", 0.1614, 0.4679, 0.3557], ["O", 0.6448, 0.4634, 0.014], ["O", 0.5772, 0.0206, 0.8566], ["O", 0.882, 0.645, 0.2976], ["O", 0.6816, 0.9946, 0.4999], ["Ba", 0.2993, 0.4613, 0.7104], ["O", 0.4197, 0.6892, 0.6399], ["Ba", 0.3647, 0.2502, 0.2083], ["Ba", 0.2926, 0.0382, 0.7084], ["Ti", 0.099, 0.1639, 0.1021], ["Ba", 0.249, 0.5028, 0.057], ["O", 0.7115, 0.6583, 0.6844], ["O", 0.8672, 0.7823, 0.5289], ["O", 0.3822, 0.4867, 0.517], ["O", 0.998, 0.2096, 0.5756], ["Ba", 0.006, 0.9374, 0.9136], ["O", 0.2002, 0.4059, 0.8762], ["O", 0.5869, 0.3149, 0.2148], ["Ti", 0.6503, 0.6497, 0.3822], ["Ti", 0.0348, 0.1779, 0.7101], ["O", 0.4344, 0.0161, 0.56]]}, "run_times": ["r²SCAN and HSE06 on the channel's crystal in our DFT code (8 atoms): 28 s on 16 vCPUs (AMD EPYC).", "melt, quench and vibrations of the glass with PET-MAD, 6 runs (100 atoms): 1,839 to 3,179 s each on 4 vCPUs (AMD EPYC).", "r²SCAN relaxation of the glass in our DFT code, 6 runs (100 atoms): 161 to 1,033 s each on 16 vCPUs (AMD EPYC, Intel Xeon).", "levels of the glass in our DFT code, once with HSE06 and twice with dielectric-dependent PBE0, 6 runs (100 atoms): 462 to 707 s each on 16 vCPUs (AMD EPYC, Intel Xeon).", "melt and quench of the insulator on the channel with PET-MAD, 10 runs (235 atoms): 760 to 1,197 s each on 16 vCPUs (AMD EPYC, Intel Xeon).", "r²SCAN relaxation of the stack in our DFT code, 10 runs (235 atoms): 251 to 952 s each on 16 vCPUs (AMD EPYC, Intel Xeon)."]}